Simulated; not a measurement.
{"formula": "AuAlTe2", "space_group": "Ibam", "property": "phonon spectrum", "method": {"name": "harmonic phonons by finite displacements in r²SCAN+rVV10", "program": "The DFT code for the forces and phonopy 4.13 for the interpolation, with our own scripts for the force constants and sums", "known_error": "In our tests of r²SCAN on insulators without moments, the highest optical frequency at Γ, without any longitudinal shift, was typically 1.3% from the measured one (91 crystals) and the entropy at 298 K 1.2% (62), with nine in ten within about 6 and 4%, but one soft polar mode was 30% too low."}, "notes": ["The force constants are from frozen waves at 5 distinct wavevectors, on a superlattice that is at least 13 Å across.", "The LO–TO splitting is from Born charges and ε∞ found by perturbation theory with r²SCAN.", "The sums over the modes are given whether or not the crystal survives to each temperature, and leave out anharmonicity and thermal expansion.", "An instability between the calculated wavevectors could be missed, as could a weak one to a uniform strain.", "The Debye temperature is that of a Debye spectrum with the same mean frequency, and can lie far from the usual one, which rests on the sound waves.", "The dispersion's lines are in the reciprocal axes of the conventional cell, and run from Γ up to the wave that doubles the primitive cell. A point with * is interpolated, which is least sure for the lowest branches, and can make a real mode imaginary. At ζ = 0 the longitudinal modes have their shift for that direction.", "Wavevectors q are in the reciprocal axes of the conventional cell. After ≡ comes the shortest equivalent one.", "The values leave out spin–orbit coupling.", "The remaining notes are on the crystal's structure and ground state.", "Without spin–orbit coupling, a narrow gap in r²SCAN+rVV10 of a compound of Sb, Te, Hg or Tl can be too wide as well as too narrow."], "caution": "The crystal's structure or ground state is in some doubt; see the notes after the results.", "values": {"has_imaginary_modes": false, "highest_frequency_cm-1": 369, "optical_frequencies_at_gamma_cm-1": [29, 38, 44, 52, 63, 71, 80, 80, 106, 119, 137, 144, 152, 183, 186, 252, 276, 289, 297, 320, 356], "frequencies_at_zone_boundary_cm-1": {"q = (1/2, 1/2, 0)": [22, 23, 38, 40, 41, 41, 43, 48, 63, 69, 87, 110, 120, 145, 146, 149, 182, 187, 251, 278, 289, 314, 332, 354], "q = (1/2, 0, 1/2)": [24, 24, 33, 33, 44, 44, 51, 51, 76, 76, 80, 80, 137, 137, 148, 148, 185, 185, 264, 264, 324, 324, 328, 328], "q = (0, 1/2, 1/2)": [27, 27, 30, 30, 39, 39, 59, 59, 75, 75, 85, 85, 132, 132, 148, 148, 185, 185, 263, 263, 315, 315, 335, 335], "q = (0, 0, 1) ≡ (0, 1, 0)": [29, 30, 30, 32, 36, 51, 53, 59, 66, 71, 87, 105, 128, 137, 137, 158, 183, 186, 250, 277, 289, 311, 326, 369]}, "dispersion_cm-1": {"(ζ, 0, 0)": {"ζ = 0": [0, 0, 0, 29, 38, 44, 52, 63, 71, 80, 80, 106, 119, 137, 144, 152, 184, 186, 252, 277, 289, 319, 320, 356], "ζ = 1/4*": [20, 20, 25, 33, 39, 41, 48, 52, 71, 72, 83, 108, 118, 139, 147, 151, 184, 185, 251, 277, 289, 319, 324, 353], "ζ = 1/2*": [22, 22, 36, 38, 41, 41, 44, 46, 69, 70, 84, 109, 119, 143, 147, 149, 182, 187, 251, 277, 289, 318, 329, 354], "ζ = 3/4*": [25, 25, 33, 36, 38, 45, 49, 54, 68, 76, 82, 108, 125, 141, 143, 153, 182, 187, 250, 277, 289, 314, 328, 363], "ζ = 1": [29, 30, 30, 32, 36, 51, 53, 59, 66, 71, 87, 105, 128, 137, 137, 158, 183, 186, 250, 277, 289, 311, 326, 369]}, "(0, ζ, 0)": {"ζ = 0": [0, 0, 0, 29, 38, 44, 52, 63, 71, 80, 80, 106, 119, 137, 144, 152, 183, 187, 252, 277, 289, 297, 327, 356], "ζ = 1/4*": [12, 13, 14, 29, 38, 45, 53, 62, 68, 80, 81, 106, 121, 138, 143, 152, 184, 186, 251, 277, 289, 299, 327, 358], "ζ = 1/2*": [22, 23, 25, 29, 37, 48, 56, 60, 61, 78, 84, 106, 125, 138, 140, 154, 185, 185, 251, 277, 289, 304, 326, 362], "ζ = 3/4*": [28, 28, 29, 31, 36, 51, 55, 59, 61, 74, 86, 105, 127, 137, 138, 157, 184, 186, 250, 277, 289, 309, 326, 367], "ζ = 1": [29, 30, 30, 32, 36, 51, 53, 59, 66, 71, 87, 105, 128, 137, 137, 158, 183, 186, 250, 277, 289, 311, 326, 369]}, "(0, 0, ζ)": {"ζ = 0": [0, 0, 0, 29, 38, 44, 52, 63, 71, 80, 80, 106, 119, 137, 144, 152, 183, 186, 252, 277, 297, 320, 320, 356], "ζ = 1/4*": [17, 18, 28, 28, 36, 47, 60, 60, 61, 80, 85, 90, 128, 135, 146, 150, 183, 186, 256, 271, 304, 319, 327, 348], "ζ = 1/2*": [26, 27, 30, 30, 37, 43, 52, 64, 70, 78, 85, 85, 130, 135, 146, 152, 183, 186, 261, 265, 315, 315, 328, 344], "ζ = 3/4*": [28, 29, 30, 31, 35, 44, 55, 60, 65, 78, 83, 102, 126, 137, 141, 156, 183, 186, 253, 274, 302, 312, 323, 361], "ζ = 1": [29, 30, 30, 32, 36, 51, 53, 59, 66, 71, 87, 105, 128, 137, 137, 158, 183, 186, 250, 277, 289, 311, 326, 369]}}, "density_of_states": {"bin_width_cm-1": 20, "percent_of_modes": [1, 18, 14, 9, 7, 2, 7, 9, 0, 8, 0, 0, 3, 5, 2, 6, 6, 3, 0]}, "mean_frequency_cm-1": 141, "mean_frequency_by_element_cm-1": {"Au": 62, "Al": 276, "Te": 113}, "debye_temperature_of_the_mean_frequency_K": 270, "widest_gap_cm-1": 63, "branch_groups": [{"branches": 12, "range_cm-1": [0, 110], "kinetic_energy_percent": {"Te": 53, "Au": 41}}, {"branches": 4, "range_cm-1": [118, 158], "kinetic_energy_percent": {"Te": 99}}, {"branches": 2, "range_cm-1": [182, 187], "kinetic_energy_percent": {"Au": 52, "Te": 48}}, {"branches": 2, "range_cm-1": [250, 278], "kinetic_energy_percent": {"Al": 88, "Te": 12}}, {"branches": 4, "range_cm-1": [289, 369], "kinetic_energy_percent": {"Al": 88, "Te": 12}}], "zero_point_energy_meV_per_atom": 26.2, "vibrational_free_energy_meV_per_atom": {"50 K": 24, "100 K": 16, "200 K": -14, "298 K": -54, "600 K": -220, "1000 K": -500}, "vibrational_entropy_J_per_K_mol_atoms": {"50 K": 10.5, "100 K": 20.7, "200 K": 34.6, "298 K": 43.8, "600 K": 60.7, "1000 K": 73.3}, "isochoric_heat_capacity_J_per_K_mol_atoms": {"50 K": 11.8, "100 K": 17.6, "200 K": 22.2, "298 K": 23.6, "600 K": 24.6, "1000 K": 24.8}, "isochoric_specific_heat_at_298_K_J_per_g_K": 0.197, "mean_on_site_force_constant_N_per_m": {"Au": 83, "Al": 132, "Te": 129}, "rms_displacement_along_one_axis_at_298_K_Å": {"Au": 0.181, "Al": 0.126, "Te": 0.125}, "rms_displacement_along_one_axis_at_0_K_Å": {"Au": 0.048, "Al": 0.056, "Te": 0.042}, "rms_displacement_by_axis_at_298_K_Å": {"Au": {"a": 0.126, "b": 0.183, "c": 0.22}, "Al": {"a": 0.127, "b": 0.143, "c": 0.105}, "Te": {"a": 0.118, "b": 0.132, "c": 0.123}}}, "structure": {"cell": {"a": 7.119, "b": 9.928, "c": 6.623}, "sites": [["Au", "4c", 0, 0, 0], ["Al", "4b", 0.5, 0, 0.25], ["Te", "8j", 0.2004, 0.3496, 0]], "relaxed_in": "r²SCAN+rVV10", "starting_structure": "a calculated one from the Open Quantum Materials Database"}, "ground_state": {"method": "r²SCAN+rVV10", "program": "dft", "energy_above_hull_meV_per_atom": 7, "magnetic_order": "none"}, "notes_on_the_results": {"notes": ["The optical frequencies at Γ are without the shift of the longitudinal modes, which takes none above the highest.", "The zone's boundary is listed only where a wave doubles the cell. The softest mode there has 95% of its kinetic energy on Au, and moves the atoms mostly along c. Au moves furthest.", "The remaining notes are on the crystal's structure and ground state.", "Learned potentials relaxed some other structures of this formula and put them higher, and DFT didn't calculate them, so one may still be lower."]}, "run_times": {"this_property": ["r²SCAN+rVV10 single point (8 atoms, 128 k-points): 16 s on 4 vCPUs (AMD EPYC).", "r²SCAN+rVV10 single point, 36 runs: from 9 s (8 atoms, 128 k-points) to 20 s (16 atoms, 64 k-points) on 16 vCPUs (AMD EPYC), summing to 9.2 min.", "r²SCAN DFPT permittivity and Born charges with their ground state (8 atoms, 5×5×5 k-mesh, 7×7×7 k-mesh for the density and further k-points of its own for the field's response): 47 s on 16 vCPUs (AMD EPYC).", "phonopy, phonon spectrum and thermal properties from given force constants (8 atoms): 2 s on 4 vCPUs (AMD EPYC).", "phonopy, phonon density of states from given force constants (8 atoms): 2 s on 4 vCPUs (AMD EPYC).", "phonopy, phonon dispersion from given force constants (8 atoms): 2 s on 4 vCPUs (AMD EPYC).", "Together these used 2.7 vCPU-hours."]}}